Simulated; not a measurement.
{"formula": "Pr3Pt3Sb4", "space_group": "I-43d", "property": "electric field gradients and quadrupole couplings", "method": {"name": "r²SCAN", "program": "our DFT code", "known_error": "These runs use's own PAW data, which differ from the ground state's."}, "notes": ["The gradients are for atoms at rest. Vzz is the tensor's principal value of largest size. A coupling is the size of eQVzz/h, for the isotope's tabulated quadrupole moment Q (Stone, IAEA, INDC(NDS)-0833, 2021).", "Spin–orbit coupling is left out, which can move the gradients at and beside Pt and Sb. In our tests it moved some heavy elements' by next to nothing, and Bi's in Bi₂Se₃ by over half.", "We haven't compared a gradient at Pt with measurement, so the known error doesn't cover it.", "In our tests on five metals of lanthanides with 4f in the core, each relaxed in both codes, our DFT code's and VASP's gradients at atoms other than the lanthanide and Pt differed by up to a quarter, and small ones and their asymmetries by more.", "Any hyperfine field from the 4f moments of Pr is left out.", "The remaining notes are on the crystal's structure and ground state.", "Pr is calculated as trivalent, with its 4f electrons held in the core, so their moment and levels are left out. Its PAW file is pslibrary's, regenerated with an added f projector that was set by agreement with VASP.", "The ground state's values with spin–orbit coupling are our DFT code's without it, plus the changes that VASP finds in r²SCAN, since our DFT code can't add it with our PAW files that hold 4f electrons in the core."], "caution": "Some of these results are doubtful; see the notes after them.", "structure": {"cell": {"a": 9.991}, "sites": [["Pr", "12a", 0.375, 0, 0.25], ["Pt", "12b", 0.875, 0, 0.25], ["Sb", "16c", 0.0783, 0.0783, 0.0783]], "relaxed_in": "r²SCAN", "starting_structure": "a calculated one from the Materials Project"}, "values": {"sites": {"Pr": {"Vzz_1e21_V_per_m2": null}, "Pt": {"Vzz_1e21_V_per_m2": 0.53, "asymmetry": 0.0, "Vzz_axis": "along ⟨100⟩"}, "Sb": {"Vzz_1e21_V_per_m2": -13.7, "asymmetry": 0.0, "isotope": "121Sb", "quadrupole_coupling_size_MHz": 179, "highest_NQR_line_MHz": 53.8}}}, "ground_state": {"method": "r²SCAN", "program": "our DFT code", "energy_above_hull_meV_per_atom": 38, "magnetic_order_without_4f_moments": "none"}, "notes_on_the_results": {"notes": ["In 10²¹ V/m², Vzz comes out as +9.29 (asymmetry 0.00) at Pr. That isn't given as a value, since the 4f electrons are frozen as a round shell, which leaves out their own gradient.", "Among the atoms of Pt, Vzz lies along 3 different directions.", "By Löwdin's projections in our DFT code, Pt's d orbitals hold 9.07 electrons, and dxy + dx²−y² − (dxz + dyz)/2 − dz² is +0.05, with z along the axis of Vzz. These counts move charge from anions to cations, so they compare only between sites with like neighbours, and to about 0.03 electron. A positive imbalance makes Vzz more positive, but uneven p orbitals, which aren't counted, often outweigh it.", "The gradient at Pt is what is left of large parts that cancel.", "At Sb, a coarser mesh of k-points may change the gradient by up to a quarter, or by 0.04 × 10²¹ V/m² where it is small.", "The remaining notes are on the crystal's structure and ground state.", "Spin–orbit coupling takes the ground state's density of states at the Fermi level from 0.70 to 0.50 per eV per atom. So large a change may come from a sharp peak, and is then unreliable."]}, "run_times": {"this_property": ["Our DFT code, r²SCAN single point with electric field gradients (20 atoms, 8×8×8 k-mesh): 1.9 min on 4 vCPUs (Intel Xeon).", "Our DFT code, r²SCAN single point with electric field gradients on a coarser k-mesh as a check (20 atoms, 6×6×6 k-mesh): 71 s on 4 vCPUs (Intel Xeon).", "Our DFT code, r²SCAN single point (20 atoms, 6×6×6 k-mesh): 66 s on 4 vCPUs (AMD EPYC).", "Together these used 17 vCPU-minutes."]}}